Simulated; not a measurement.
{"formula": "Pd2ZrAl", "space_group": "Fm-3m", "property": "phonon spectrum", "method": {"name": "harmonic phonons by finite displacements in r²SCAN", "program": "Our DFT code for the forces and phonopy 4.13 for the interpolation, with our own scripts for the force constants and sums", "known_error": "In our tests of r²SCAN, 11 of 136 crystals with a measured structure had an imaginary mode, and in 7 crystals whose lowest mode was at 20i to 73i cm⁻¹, VASP's lay within 9 cm⁻¹ of it."}, "notes": ["The force constants are from frozen waves at 6 distinct wavevectors, on a superlattice that is at least 12 Å across. The softest waves were calculated again with more k-points.", "The electrons are smeared by 0.15 eV, which weakens any anomaly that comes from the Fermi surface.", "The zone's boundary is listed only where a wave doubles the cell.", "In a metal an imaginary mode can depend on the functional: in our test on a compound without moments, one of about 70i cm⁻¹ in r²SCAN was a real 75 in PBEsol.", "The k-points can move a metal's low modes far: in our tests a denser mesh raised one by half in one metal, and made a large imaginary one real in another.", "The dispersion's lines are in the reciprocal axes of the conventional cell, and run from Γ up to the wave that doubles the primitive cell. A point with * is interpolated, which is least sure for the lowest branches, and can make a real mode imaginary. A mode with * that lies below the lowest calculated one may be the interpolation's own error.", "A negative frequency is an imaginary one.", "Wavevectors q are in the reciprocal axes of the conventional cell.", "The remaining notes are on the crystal's structure and ground state.", "A real form can lie above another if it is made at high pressure or temperature. DFT can also misrank two forms, as r²SCAN puts rutile above anatase, and hcp Co above bcc."], "caution": "Some of these results are doubtful; see the notes after them.", "structure": {"cell": {"a": 6.423}, "sites": [["Pd", "8c", 0.25, 0.25, 0.25], ["Zr", "4a", 0, 0, 0], ["Al", "4b", 0.5, 0.5, 0.5]], "relaxed_in": "r²SCAN", "starting_structure": "a calculated one from the Materials Project"}, "values": {"has_imaginary_modes": true, "most_imaginary_frequency_cm-1": -16, "most_imaginary_at": "q = (1/2, 1/2, 0)", "highest_frequency_cm-1": 274, "optical_frequencies_at_gamma_cm-1": [57, 57, 57, 170, 170, 170, 242, 242, 242], "frequencies_at_zone_boundary_cm-1": {"L": [23, 23, 77, 77, 79, 98, 180, 180, 198, 228, 228, 241], "X": [48, 48, 54, 93, 93, 114, 139, 168, 168, 245, 245, 274]}, "dispersion_cm-1": {"(ζ, 0, 0)": {"ζ = 0": [0, 0, 0, 57, 57, 57, 170, 170, 170, 242, 242, 242], "ζ = 1/4*": [-21, -21, 55, 64, 75, 75, 168, 168, 179, 235, 242, 242], "ζ = 1/2": [8, 8, 69, 90, 95, 95, 164, 164, 183, 236, 242, 242], "ζ = 3/4*": [37, 37, 61, 97, 97, 108, 156, 165, 165, 244, 244, 262], "ζ = 1": [48, 48, 54, 93, 93, 114, 139, 168, 168, 245, 245, 274]}, "(ζ, ζ, 0)": {"ζ = 0": [0, 0, 0, 57, 57, 57, 170, 170, 170, 242, 242, 242], "ζ = 1/4*": [-9, 8, 47, 67, 82, 95, 165, 175, 180, 235, 236, 242], "ζ = 5/12*": [-17, 41, 64, 71, 90, 107, 158, 182, 190, 230, 237, 245], "ζ = 1/2": [-16, 50, 68, 73, 90, 105, 156, 184, 189, 229, 242, 249], "ζ = 3/4*": [33, 59, 72, 76, 85, 107, 150, 176, 178, 238, 248, 265], "ζ = 1": [48, 48, 54, 93, 93, 114, 139, 168, 168, 245, 245, 274]}, "(ζ, ζ, ζ)": {"ζ = 0": [0, 0, 0, 57, 57, 57, 170, 170, 170, 242, 242, 242], "ζ = 1/8*": [-12, -12, 33, 66, 66, 79, 171, 171, 173, 240, 240, 240], "ζ = 1/4*": [4, 4, 56, 75, 75, 103, 173, 173, 181, 236, 236, 237], "ζ = 3/8*": [19, 19, 72, 78, 78, 104, 177, 177, 193, 231, 231, 239], "ζ = 1/2": [23, 23, 77, 77, 79, 98, 180, 180, 198, 228, 228, 241]}}, "density_of_states": {"bin_width_cm-1": 20, "percent_of_modes": [3, 6, 6, 15, 10, 7, 0, 3, 15, 7, 0, 10, 13, 2], "percent_imaginary": 2.1}, "mean_frequency_cm-1": null, "zero_point_energy_meV_per_atom": null, "vibrational_entropy_J_per_K_mol_atoms": null, "isochoric_heat_capacity_J_per_K_mol_atoms": null}, "ground_state": {"method": "r²SCAN", "program": "our DFT code", "energy_above_hull_meV_per_atom": 27, "magnetic_order": "none"}, "notes_on_the_results": {"notes": ["There are imaginary modes at 1 of the 6 wavevectors that were calculated. The lowest calculated mode is 16i cm⁻¹ at q = (1/2, 1/2, 0). It has 77% of its kinetic energy on Pd and 19% on Zr, and moves the atoms mostly across the wavevector. Pd moves furthest. So the crystal, as calculated, would probably distort at 0 K, unless zero-point motion prevents it. Heat can make such a structure stable, which harmonic phonons can't show.", "The sums over the modes don't count as values, since they need every mode to be real. With every imaginary mode, which is 2.1% of all, taken as a real one of the same size, the sums over the zone give a mean frequency of 137 cm⁻¹, a zero-point energy of 25.5 meV per atom, and at 298 K an entropy of 41.9 and a heat capacity of 23.8 J/(K·mol of atoms). The lowest gap in the spectrum runs from 114 to 139 cm⁻¹.", "The remaining notes are on the crystal's structure and ground state.", "The crystal lies 27 meV per atom above another structure of this formula, one from OQMD in space group P6_3/mmc."]}, "run_times": {"this_property": ["Our DFT code, r²SCAN single point, 2 runs (4 atoms): 8 s (3,456 k-points) and 15 s (20×20×20 k-mesh) on 4 vCPUs (AMD EPYC).", "Our DFT code, r²SCAN single point, 15 runs: from 23 s (4 atoms, 3,456 k-points) to 3.1 min (8 atoms, 4,000 k-points) on 16 vCPUs, summing to 24 min.", "phonopy, phonon spectrum and thermal properties from given force constants (4 atoms): 2 s on 4 vCPUs (AMD EPYC).", "phonopy, phonon density of states from given force constants (4 atoms): 2 s on 4 vCPUs (AMD EPYC).", "phonopy, phonon dispersion from given force constants (4 atoms): 2 s on 4 vCPUs (AMD EPYC).", "Together these used 6.3 vCPU-hours."]}}